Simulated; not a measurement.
{"formula": "Na6MnBr8", "space_group": "Fm-3m", "property": "magnetic ordering temperature, exchange couplings and magnons", "method": {"name": "r²SCAN+U+rVV10 (U = 1.7 eV on Mn) fit to collinear orders' energies, with a classical Monte Carlo", "program": "The DFT code and UppASD 6.0.2", "known_error": "On oxides and fluorides with a U it was mostly too low, and came within a quarter of the measured ordering temperature for 7 of 9 in our first test but only 1 of 11 in a second, where it gave 0.1 to 2 times the measured one, and it was far too high for a ferromagnetic iodide."}, "notes": ["The couplings are from the energies of collinear orders, with the relaxed crystal held. 4 runs were made, in cells of up to 30 atoms. The k-meshes have 16 to 18 points.", "The Curie–Weiss temperature is much rougher than an ordering temperature, and can have the wrong sign where couplings compete.", "A coupling's neighbours are the number of such pairs that an atom of its first site has, on average.", "With the same couplings, quantum spins S would have mean-field and Curie–Weiss temperatures (S + 1)/S times as large as these classical ones.", "With a U the couplings and magnons may still be too strong. Classical spins order too low, which can hide that in the temperature.", "The remaining notes are on the crystal's structure and ground state.", "In our tests on five chlorides and bromides, the gap in r²SCAN with a U was up to 1.5 eV too narrow.", "r²SCAN+U+rVV10 can choose the wrong magnetic order, or give one to a crystal that really has none."], "caution": "Some of these results are doubtful; see the notes after them.", "structure": {"cell": {"a": 11.714}, "sites": [["Na", "24d", 0, 0.25, 0.25], ["Mn", "4a", 0, 0, 0], ["Br", "8c", 0.25, 0.25, 0.25], ["Br", "24e", 0.2329, 0, 0]], "relaxed_in": "r²SCAN+U+rVV10 (U = 1.7 eV on Mn)", "starting_structure": "a calculated one, made by putting other elements into a structure from the Materials Project or the Crystallography Open Database and relaxing it with the learned potential PET-OMat"}, "values": {"neel_temperature_K": null, "mean_field_temperature_K": 1.0, "curie_weiss_temperature_K": -3.1, "model_keeps_the_order": true, "magnon_bandwidth_meV": 0.21, "mean_spins_with_what_they_induce_μB": {"Mn": 5.0}, "chief_couplings": [{"pair": "Mn–Mn", "distance_Å": 8.28, "neighbours": 12, "spins": "67% opposed", "J_meV": -0.07}]}, "ground_state": {"method": "r²SCAN+U+rVV10", "program": "dft", "energy_above_hull_meV_per_atom": 3, "magnetic_order": "antiferromagnetic"}, "notes_on_the_results": {"notes": ["They are fitted to E = −Σ J e·e over pairs of unit vectors, so a positive J favours parallel spins. There is 1 coupling, out to 8.3 Å, which takes in those of longer bonds. The fit misses the energies by 0.00 meV per spin, where those energies span 0.53 meV per spin.", "All of one atom's couplings add up to: Mn +0.27 meV. In such a sum each counts as positive where it favours this order. In the model, parallel spins lie 0.53 meV per spin above this order, with the structure held.", "In the model this order is stable against every small turn, so no spiral, canting or other order lies lower.", "In a classical Monte Carlo (UppASD) it orders at 0.34 K, against 1.0 K in mean field. In two directions or three the order has next to no stiffness against a slow twist, since its couplings are weak there, or cancel. The Monte Carlo's figure then rests on what little holds the order together, and on the shape of the sample that was simulated, so it isn't given as a value. Whether and where the real crystal orders would also depend on quantum fluctuations and on the anisotropy, which is left out.", "The magnons are from linear spin-wave theory without anisotropy, and long waves travel at 0.19 km/s in the fastest direction. The long waves' speed in the slowest direction couldn't be settled. But the long waves depend too much on distant couplings for that to be given as a value.", "The remaining notes are on the crystal's structure and ground state.", "The spins lie 8.3 Å or more apart and hardly couple, so they would be paramagnetic at all but the lowest temperatures."]}, "run_times": {"this_property": ["r²SCAN+U+rVV10 single point, 4 runs (30 atoms, spin-polarised): from 6 s (16 k-points) to 14 s (18 k-points) on 16 vCPUs, summing to 44 s.", "UppASD, classical Heisenberg Monte Carlo temperature scan with the model's ground state and spin waves (2 spins and 12 couplings per cell, supercells of some thousands of spins): 22 s on 16 vCPUs (AMD EPYC).", "Together these used 18 vCPU-minutes."]}}